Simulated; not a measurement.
{"formula": "CaGe2O5", "space_group": "C2/c", "property": "vacancy", "of": {"defect": "O vacancy", "site": ["O", "8f", 0.1934, 0.44, 0.9267], "charge": 0}, "method": {"name": "r²SCAN supercell, relaxed in a fixed cell", "program": "dft", "known_error": "In 25 pure metals the vacancy's energy was 0.3 eV from the measured one on average and up to 1.1 eV off, and O's in twelve oxides 0.8 eV and up to 1.9; no alloy or metallic compound was checked, and of magnetic compounds only two oxides, whose O vacancies were 0.3 and 0.9 eV too high."}, "notes": ["It is in a supercell of 96 atoms that repeats every 11.0 Å.", "In the compound the chemical potential of O is at most its element's, and wherever it is lower, the vacancy costs less by as much.", "Only the neutral defect was calculated, though in a crystal with a gap a charged one may cost less.", "An element's sites are numbered in the order in which the structure lists them.", "The remaining notes are on the crystal's structure and ground state.", "A measured crystal that otherwise matches it is reported with a distortion to a lower symmetry, which the calculated one lacks.", "The gap in r²SCAN is typically 20 to 30% too narrow, by our tests."], "values": {"formation_energy_with_its_atom_put_in_its_element_eV": 3.91, "the_same_with_no_atom_moved_eV": 4.77, "element_as": "O₂ molecules", "change_of_net_moment_muB": 0.0}, "structure": {"cell": {"a": 6.558, "b": 8.786, "c": 6.887, "beta": 113.21}, "sites": [["Ca", "4e", 0, 0.3291, 0.25], ["Ge", "4a", 0, 0, 0], ["Ge", "4e", 0, 0.685, 0.25], ["O", "4e", 0, 0.0689, 0.25], ["O", "8f", 0.1055, 0.202, 0.6017], ["O", "8f", 0.1934, 0.44, 0.9267]], "relaxed_in": "r²SCAN", "starting_structure": "a calculated one from the Materials Project"}, "ground_state": {"method": "r²SCAN", "program": "dft", "energy_above_hull_meV_per_atom": 0, "magnetic_order": "none"}, "notes_on_the_results": {"notes": ["Of the sites that DFT relaxed, the cheapest is O3.", "Relaxing moves the nearest atoms: 2 Ge by between 0.29 Å inwards and 0.22 Å outwards.", "The crystal's gap in r²SCAN is 3.47 eV, and the vacancy leaves 2.0 electrons in it, about 1.0 eV above the valence band.", "A learned potential (PET-OMat) gave DFT its first guesses, and found no other low minimum by pushing the atoms around this vacancy. From the undistorted crystal, DFT reached the same energy. Also relaxed: O2, 0.18 eV higher (its largest move is Ge's 0.32 Å and its highest filled level lies about 0.7 eV above the valence band); O1, 0.74 eV higher (its largest move is O's 0.22 Å and its highest filled level lies about 1.4 eV above the valence band)."]}, "run_times": {"this_property": ["The learned potential PET-OMat, relaxations of a supercell with a vacancy (95 atoms, 3 defect positions): 72 s on 16 vCPUs (Intel Xeon).", "r²SCAN relaxation in a fixed cell, 6 runs (8 k-points): from 49 s (95 atoms, 6 steps) to 1.8 min (95 atoms, 14 steps) on 16 vCPUs (AMD EPYC), summing to 6.8 min.", "r²SCAN single point, 14 runs (95 atoms): from 32 s (8 k-points) to 1.7 min (3×3×3 k-mesh) on 16 vCPUs (AMD EPYC), summing to 14 min.", "r²SCAN single point, 2 runs (16 atoms): 10 s (48 k-points) and 18 s (162 k-points) on 4 vCPUs (AMD EPYC).", "Together these used 5.8 vCPU-hours.", "Its runs, timed or not, include those on the perfect crystal, but not any shared ones behind its element's energy."]}}